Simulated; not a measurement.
{"material": "amorphous ZrSiO₄", "defect": "interstitial Cu", "method": "These results are calculated by density functional theory, in the hybrid HSE06 unless a key names another functional. The film is modelled by 6 periodic cells, with no surface, which were chosen from 8 for a low energy, a wide gap and few dangling bonds. First the learned potential PET-MAD-S 1.6 quenched them from the melt at about 70 K/ps, with springs to keep hot anions from pairing. r²SCAN then aged each by keeping whichever of over 100 local disturbances lowered it, and r²SCAN+rVV10 relaxed it to zero stress. Plain r²SCAN then relaxed its atoms once more. Each site is a random hollow of a cell. The film only relaxes about the defect, and isn't melted or annealed with it, so an impurity that was there during growth may be bonded otherwise. The search can move the defect by a bond or more, and to another place at each charge. Our plane-wave PAW DFT code relaxed each charge at fixed volume and spin, first in r²SCAN (500 eV) from distorted starts and from the neighbouring charges' structures, and then in HSE06 (450 eV) from the best of those, at Γ. Spin–orbit coupling and zero-point motion are left out. Charged cells have Kumagai and Oba's correction, and vertical levels that of Gake et al., both in our own code, with the film's dielectric constants from perturbation theory in r²SCAN, at Γ in one to three of its cells.", "known_error": "In our tests, mostly on vacancies, H and main-group guests in oxides and nitrides, a site's thermodynamic level in HSE06 moved by 0.05 eV in VASP at the same structures (root mean square), by 0.2 in a cell four times as large, and by 0.2 with 60% more starts, which moved a mean of six sites by 0.1. Most hardly moved, and a few by 1 eV or more. Those starts moved HSE06's vertical levels by 0.4 eV, and formation energies in both HSE06 and r²SCAN by 0.2, apart from two sites in Si₃N₄. Where we compared them, HSE06's gaps of such cells lay from about 1.5 eV under measured ones (SiO₂ and AlN) to about 1 over (Nb₂O₅), so whether a level near an edge is in a real film's gap isn't settled.", "check_against_measurements": "In HSE06, eleven vertical levels in amorphous oxides were 0.9 eV from measured absorption, photoemission and detrapping energies (root mean square), which misses our bar of 0.6, though an absorption also has the attraction that these leave out. The error in a change was 1.2 eV, against 2.1 for predicting none. HSE06's thermodynamic levels in two silicate glasses failed against redox potentials in melts: under 80% of pairs were in order, and changes were worse than predicting none. A melt compensates each charge and these cells don't, and the errors follow the defect's charge, by about 1 eV for each unit.", "definitions": "A level is the Fermi level at which two relaxed charges are equal in energy, whatever barrier lies between them. A vertical level keeps the atoms of its first charge, and has no attraction between electron and hole. Each method's edges are its own highest filled and lowest empty levels of the same cell with nothing added. They can be tail states, and they and the film's own traps can lie on the miscoordinated atoms that a fast quench leaves. U is the level at which a charge gains an electron less that at which it loses one. It is given only at sites where every carrier is on or beside the defect, and the spin on the Cu changes in both steps with no bond between anions made or broken, so its mean needn't be the difference of the mean levels. A carrier counts as spread if under about half of it lies in a sphere of 15 atoms' volume. So small a cell can't hold a shallow, hydrogen-like state. A state with no unpaired electron is spin-restricted. Each method has its own state of each charge, which is the lowest that it found, except that one with a spread carrier has to be 0.7 eV lower to count, and one with a carrier trapped elsewhere 0.5 eV. Charges that weren't tried can be lower, as the film itself can trap further carriers. A bond is any contact within 0.45 Å of the covalent radii's sum that no third atom bridges at over 80°. Formation energies have the Fermi level at the method's own valence edge, and exchange atoms with fcc Cu. They leave out what the glass itself gained, where undoing the defect shows a gain. If the Cu held all the change, its formal valence would be the charge.", "charges_tried": ["+3", "+2", "+1", "0", "−1"], "sites": 6, "levels": [{"charges": "+3/+2", "above_valence_edge_in_hse06_ev": {"mean": 0.36, "standard_deviation": 0.12, "sites": 6}, "below_conduction_edge_in_hse06_ev": {"mean": 5.2, "standard_deviation": 0.17, "sites": 6}, "above_valence_edge_by_site_in_hse06_ev": [0.25, 0.45, 0.21, 0.32, 0.48, 0.47], "above_valence_edge_where_all_carriers_are_on_or_beside_the_defect_in_hse06_ev": {"mean": 0.25, "sites": 1}, "above_valence_edge_in_r2scan_ev": {"mean": -0.26, "standard_deviation": 0.17, "sites": 6}, "notes_on_hse06": ["At 5 of the 6 sites a carrier lies mainly on the film's atoms beyond the defect's first neighbours at charge +3, in a trap that the film has anyway or that the defect made."]}, {"charges": "+2/+1", "above_valence_edge_in_hse06_ev": {"mean": 1.9, "standard_deviation": 0.39, "sites": 6}, "below_conduction_edge_in_hse06_ev": {"mean": 3.67, "standard_deviation": 0.37, "sites": 6}, "above_valence_edge_by_site_in_hse06_ev": [2.58, 1.93, 2.06, 1.65, 1.59, 1.58], "above_valence_edge_in_r2scan_ev": {"mean": 1.13, "standard_deviation": 0.33, "sites": 6}}, {"charges": "+1/0", "above_valence_edge_in_hse06_ev": {"mean": 4.85, "standard_deviation": 0.18, "sites": 6}, "below_conduction_edge_in_hse06_ev": {"mean": 0.72, "standard_deviation": 0.23, "sites": 6}, "above_valence_edge_by_site_in_hse06_ev": [4.92, 4.79, 4.51, 4.94, 4.99, 4.94], "above_valence_edge_where_all_carriers_are_on_or_beside_the_defect_in_hse06_ev": {"mean": 4.84, "standard_deviation": 0.23, "sites": 4}, "above_valence_edge_in_r2scan_ev": {"mean": 3.91, "standard_deviation": 0.14, "sites": 6}, "notes_on_hse06": ["At 2 of the 6 sites a carrier lies mainly on the film's atoms beyond the defect's first neighbours at charge 0, in a trap that the film has anyway or that the defect made."]}, {"charges": "0/−1", "above_valence_edge_in_hse06_ev": {"mean": 4.58, "standard_deviation": 0.23, "sites": 6}, "below_conduction_edge_in_hse06_ev": {"mean": 0.98, "standard_deviation": 0.35, "sites": 6}, "above_valence_edge_by_site_in_hse06_ev": [4.45, 4.56, 4.39, 5.03, 4.55, 4.52], "above_valence_edge_where_all_carriers_are_on_or_beside_the_defect_in_hse06_ev": {"mean": 4.62, "standard_deviation": 0.28, "sites": 4}, "above_valence_edge_in_r2scan_ev": {"mean": 3.64, "standard_deviation": 0.21, "sites": 6}, "notes_on_hse06": ["At 2 of the 6 sites a carrier lies mainly on the film's atoms beyond the defect's first neighbours at charge 0, in a trap that the film has anyway or that the defect made."]}, {"charges": "+1/−1", "above_valence_edge_in_hse06_ev": {"mean": 4.71, "standard_deviation": 0.17, "sites": 6}, "below_conduction_edge_in_hse06_ev": {"mean": 0.85, "standard_deviation": 0.27, "sites": 6}, "above_valence_edge_by_site_in_hse06_ev": [4.69, 4.68, 4.45, 4.98, 4.77, 4.73], "above_valence_edge_in_r2scan_ev": {"mean": 3.78, "standard_deviation": 0.11, "sites": 6}}], "vertical_levels": [{"from_charge": "+3", "to_charge": "+2", "above_valence_edge_in_hse06_ev": {"mean": 1.55, "sites": 1}, "below_conduction_edge_in_hse06_ev": {"mean": 4.1, "sites": 1}, "above_valence_edge_by_site_in_hse06_ev": [1.55, null, null, null, null, null], "notes_on_hse06": ["At 5 of the 6 sites there is no value, as a carrier lay away from the defect, the orbital nearest the gap wasn't the defect's, the changed state wasn't found on it, or a calculation failed. The mean leaves such sites out."]}, {"from_charge": "+2", "to_charge": "+1", "above_valence_edge_in_hse06_ev": {"mean": 3.47, "standard_deviation": 0.51, "sites": 6}, "below_conduction_edge_in_hse06_ev": {"mean": 2.09, "standard_deviation": 0.49, "sites": 6}, "above_valence_edge_by_site_in_hse06_ev": [4.34, 3.69, 3.59, 3.03, 3.13, 3.05]}, {"from_charge": "+1", "to_charge": "+2", "above_valence_edge_in_hse06_ev": {"mean": 0.2, "standard_deviation": 0.36, "sites": 6}, "below_conduction_edge_in_hse06_ev": {"mean": 5.37, "standard_deviation": 0.39, "sites": 6}, "above_valence_edge_by_site_in_hse06_ev": [0.79, -0.01, 0.34, 0.32, -0.25, 0.01], "notes_on_hse06": ["At 2 of the 6 sites it lies within the valence band."]}, {"from_charge": "0", "to_charge": "+1", "above_valence_edge_in_hse06_ev": {"mean": 3.33, "standard_deviation": 0.32, "sites": 4}, "below_conduction_edge_in_hse06_ev": {"mean": 2.23, "standard_deviation": 0.4, "sites": 4}, "above_valence_edge_by_site_in_hse06_ev": [null, null, 3.0, 3.57, 3.12, 3.64], "notes_on_hse06": ["At 2 of the 6 sites there is no value, as a carrier lay away from the defect, the orbital nearest the gap wasn't the defect's, the changed state wasn't found on it, or a calculation failed. The mean leaves such sites out."]}, {"from_charge": "0", "to_charge": "−1", "above_valence_edge_in_hse06_ev": {"mean": 5.61, "sites": 1}, "below_conduction_edge_in_hse06_ev": {"mean": 0.0, "sites": 1}, "above_valence_edge_by_site_in_hse06_ev": [null, null, 5.61, null, null, null], "notes_on_hse06": ["At 5 of the 6 sites there is no value, as a carrier lay away from the defect, the orbital nearest the gap wasn't the defect's, the changed state wasn't found on it, or a calculation failed. The mean leaves such sites out.", "At 1 of the 6 sites it lies within the conduction band."]}, {"from_charge": "−1", "to_charge": "0", "above_valence_edge_in_hse06_ev": {"mean": 2.21, "standard_deviation": 1.18, "sites": 6}, "below_conduction_edge_in_hse06_ev": {"mean": 3.36, "standard_deviation": 1.26, "sites": 6}, "above_valence_edge_by_site_in_hse06_ev": [1.81, 1.15, 1.54, 4.13, 3.18, 1.44]}], "u_by_charge_in_hse06_ev": {"+2": {"mean": 2.34, "sites": 1}, "+1": {"mean": 3.12, "standard_deviation": 0.45, "sites": 4}, "0": {"mean": -0.22, "standard_deviation": 0.25, "sites": 4}}, "states_in_hse06": [{"charge": "+3", "sites_by_where_its_carriers_lie": {"some trapped elsewhere in the film": 5, "on or beside the defect": 1}, "sites_where_it_is_the_lowest_of_the_charges_tried_somewhere_in_the_gap": 6, "sites_by_unpaired_electrons": {"2": 5, "0": 1}, "sites_by_element_with_most_spin": {"Cu": 5}, "the_guests_spin_and_bonds_are_of": "the 1 of these sites with no carrier elsewhere", "bonds_of_the_added_Cu": {"O": {"mean_number": 4.0, "mean_length_angstrom": 1.86}}, "formation_energy_in_r2scan_ev": {"mean": -2.31, "standard_deviation": 0.62, "sites": 6}}, {"charge": "+2", "sites_by_where_its_carriers_lie": {"on or beside the defect": 6}, "sites_where_it_is_the_lowest_of_the_charges_tried_somewhere_in_the_gap": 6, "sites_by_unpaired_electrons": {"1": 6}, "sites_by_element_with_most_spin": {"Cu": 6}, "spin_on_the_added_Cu_where_the_state_has_unpaired_electrons": {"mean": 0.75, "standard_deviation": 0.01, "sites": 6}, "bonds_of_the_added_Cu": {"O": {"mean_number": 4.0, "mean_length_angstrom": 1.99}}, "formation_energy_in_r2scan_ev": {"mean": -2.57, "standard_deviation": 0.54, "sites": 6}}, {"charge": "+1", "sites_by_where_its_carriers_lie": {"on or beside the defect": 6}, "sites_where_it_is_the_lowest_of_the_charges_tried_somewhere_in_the_gap": 6, "sites_by_unpaired_electrons": {"0": 6}, "bonds_of_the_added_Cu": {"O": {"mean_number": 2.3, "mean_length_angstrom": 1.96}}, "formation_energy_in_r2scan_ev": {"mean": -1.44, "standard_deviation": 0.25, "sites": 6}}, {"charge": "0", "sites_by_where_its_carriers_lie": {"on or beside the defect": 4, "some trapped elsewhere in the film": 2}, "sites_where_it_is_the_lowest_of_the_charges_tried_somewhere_in_the_gap": 1, "sites_by_unpaired_electrons": {"1": 6}, "sites_by_element_with_most_spin": {"Zr": 4, "Cu": 2}, "the_guests_spin_and_bonds_are_of": "the 4 of these sites with no carrier elsewhere", "spin_on_the_added_Cu_where_the_state_has_unpaired_electrons": {"mean": 0.29, "standard_deviation": 0.1, "sites": 4}, "bonds_of_the_added_Cu": {"O": {"mean_number": 2.2, "mean_length_angstrom": 2.0}, "Zr": {"mean_number": 0.2, "mean_length_angstrom": 2.9}}, "formation_energy_in_r2scan_ev": {"mean": 2.47, "standard_deviation": 0.26, "sites": 6}}, {"charge": "−1", "sites_by_where_its_carriers_lie": {"on or beside the defect": 6}, "sites_where_it_is_the_lowest_of_the_charges_tried_somewhere_in_the_gap": 6, "sites_by_unpaired_electrons": {"0": 6}, "bonds_of_the_added_Cu": {"O": {"mean_number": 1.8, "mean_length_angstrom": 2.11}, "Zr": {"mean_number": 0.8, "mean_length_angstrom": 2.74}, "Si": {"mean_number": 0.7, "mean_length_angstrom": 2.26}}, "formation_energy_in_r2scan_ev": {"mean": 6.11, "standard_deviation": 0.31, "sites": 6}}], "film": {"cells": 6, "atoms_in_a_cell": {"O": 72, "Si": 18, "Zr": 18}, "atoms_of_all_its_cells_by_number_of_bonds_in_r2scan": {"O": {"2": 202, "3": 216, "4": 14}, "Si": {"4": 105, "5": 3}, "Zr": {"5": 14, "6": 57, "7": 35, "8": 2}}, "density_in_r2scan_rvv10_g_per_cm3": 3.78, "static_dielectric_constant_in_r2scan": 10.42, "electronic_dielectric_constant_in_r2scan": 3.32, "gap_in_hse06_ev": 5.57, "gap_in_r2scan_ev": 4.33, "cells_found_to_trap_one_hole_stably_with_nothing_added_in_hse06": "6 of 6", "level_of_that_hole_above_valence_edge_in_hse06_ev": {"mean": 0.85, "standard_deviation": 0.1, "sites": 6}, "cells_found_to_trap_one_electron_stably_with_nothing_added_in_hse06": "6 of 6", "level_of_that_electron_above_valence_edge_in_hse06_ev": {"mean": 5.01, "standard_deviation": 0.16, "sites": 6}}, "run_times": ["a batch of r²SCAN relaxations in our DFT code, 188 runs (108 to 109 atoms): 12 to 691 s each on 16 vCPUs (AMD EPYC, Intel Xeon).", "a batch of HSE06 relaxations in our DFT code, 49 runs (108 to 109 atoms): 31 to 635 s each on 16 vCPUs (AMD EPYC, Intel Xeon).", "a batch of HSE06 single points in our DFT code, 6 runs (109 atoms): 197 to 315 s each on 16 vCPUs (AMD EPYC)."]}